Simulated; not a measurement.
{"formula": "LaScNi2Ga2", "space_group": "P-3m1", "property": "optical response and colour of a metal", "method": {"name": "r²SCAN", "program": "dft", "known_error": "In our tests on 21 metals, its reflectance near 633 nm missed the measured one by 4 percentage points in the median, but by 19 to 28 in copper, TiN and AuAl₂, and in an earlier test by 38 in VN."}, "notes": ["The spectrum is that of independent particles, without local fields or spin–orbit coupling. The free electrons' damping isn't calculated, but taken as 0.1 eV. The transitions between bands are smeared by 0.1 eV, and their lifetimes, which would smooth peaks and dips, are left out.", "A reflectance is a flat surface's at normal incidence, and the colour is that of its mirror reflection in daylight. They and ε are means over polarisations. The film is free-standing and has that mean ε, and the sunlight is AM1.5G. The sphere is far smaller than the wavelength, and a value for a range is a mean over photon energy.", "r²SCAN misplaces the f levels of La, so the transitions from or to them are unreliable.", "The lowest plasmon is taken as the first energy at which ε₁ rises through zero with an ε₂ under 2, or under 5 if that zero is sharp. The strongest peak of energy loss can lie far higher. Over 8 eV ε₁ often grazes zero, so the plasmon can be many eV wide, and another zero could have counted. Its energy hasn't been tested against measurement."], "values": {"unscreened_plasma_energy_of_free_electrons_eV": 3.54, "least_unscreened_plasma_energy_over_polarisations_eV": 2.94, "polarisation_of_plasmon_and_onset": "across c", "lowest_plasmon_eV": 13.34, "interband_onset_eV": null, "reflectance_percent": {"450 nm": 48, "550 nm": 45, "633 nm": 52, "650 nm": 53}, "permittivity_at_633_nm": {"ε1": -3.4, "ε2": 13}, "interband_ε2": {"0.5 eV": 82, "0.75 eV": 41, "1 eV": 32, "1.25 eV": 22, "1.5 eV": 23, "2 eV": 12, "3 eV": 11, "5 eV": 7.3}, "plasmonic_quality_−ε1/ε2_at_633_nm": 0.27, "colour_CIELAB": {"L*": 74, "a*": 5, "b*": 0, "C*": 5}, "sunlight_absorbed_by_an_opaque_piece_percent": 43, "daylight_through_a_10_nm_film_percent": 35, "width_of_hyperbolic_range_eV": 0.0, "absorption_of_a_small_sphere_in_water_um2_per_um3": {"400 to 700 nm": 20, "700 to 1350 nm": 6.3}, "mean_interband_ε2_from_800_to_2500_nm": 36}, "structure": {"cell": {"a": 4.274, "c": 6.969}, "sites": [["La", "1a", 0, 0, 0], ["Sc", "1b", 0, 0, 0.5], ["Ni", "2d", "1/3", "2/3", 0.3138], ["Ga", "2d", "1/3", "2/3", 0.6953]], "relaxed_in": "r²SCAN", "starting_structure": "a calculated one from the Alexandria database"}, "ground_state": {"method": "r²SCAN", "program": "dft", "energy_above_hull_meV_per_atom": 32, "magnetic_order": "none"}, "notes_on_the_results": {"notes": ["The free electrons' plasma energy is 3.54 eV (3.8 across c and 2.9 along c). The plasmon is given for light polarised across c, where the crystal conducts best. That polarisation's ε₁ first rises through zero at 2.08 eV, but with an ε₂ of 11 that is too damped to count as a plasmon. The lowest zero that is sharp, or has little loss, is the plasmon at 13.34 eV. By axis, the lowest plasmons are: none under 8 eV (a zero at 2.08 eV is too damped) across c and 6.26 eV (a zero at 0.85 eV is too damped) along c.", "For light polarised across c, the ε₂ of the transitions between bands is already over 1 at 0.3 eV, the lowest energy that is looked at, so no onset is given. A clear window, in which it stays under 1 just above the plasmon, is looked for only where the plasmon lies under 5 eV.", "At 633 nm, by axis, ε is −1.1 + 12i across c and −8.1 + 15i along c. Depending on the polarisation, it reflects 47% across c and 62% along c, a contrast of 15 points.", "The absorption of a small sphere of it in water has no strong, clear peak between 0.5 and 5 eV, but rises to 68 μm² per μm³ by 5 eV. The sphere's plasmon needs ε₁ near −3.5 and a small ε₂.", "From 4.14 eV to 4.95 eV, ε₁ is negative for one polarisation and positive for another, and that is the widest of several such stretches. But to count as hyperbolic it has to be larger in size than ε₂ in both, and no such range is 0.05 eV wide. Within that stretch it comes nearest at 4.68 eV, where ε is 1.5 + 7.4i across c and −3.9 + 7.5i along c."]}, "run_times": {"this_property": ["r²SCAN single point with independent-particle optics (6 atoms, 700 k-points, 103 bands, k·p interpolation between the k-points): 54 s on 4 vCPUs (AMD EPYC)."]}}